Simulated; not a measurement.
{"formula": "La2RhPt3Ga4", "space_group": "P-4m2", "property": "orbital make-up of the electronic states", "method": {"name": "r²SCAN, with Löwdin's projections of the states", "program": "our DFT code", "known_error": "In our tests on 61 crystals, our DFT code and VASP agreed within 0.05 eV on a centre and 1 point on a share nine times in ten, but another choice of orbitals often changes a share by 10 to 60% of itself, and typically moves a centre by 0.1 eV, or by 0.3 for an early metal's d and 0.7 for a metal's p."}, "notes": ["Our DFT code projects the states on free atoms' orbitals, made orthogonal by Löwdin's method, and our own script averages over energy, so counts and shares are approximate.", "A shell's centre is the mean energy of the middle 80% of its filled states, over all its element's atoms, and its marks are the means around their 10% and 90% points. Its count includes its share of the bonds, so a formally empty shell has one too.", "Energies are from the Fermi level, and states are counted down to −12 eV, or −17 for La 5d, Ga 4s and Ga 4p. A shell may have gaps between its marks, so its centre is a mean and needn't be a level. Weight in a distant band can pull a mark far out, and the centre too.", "Densities of states are of both spins, and are converged to about 5%, except beside narrow peaks and in dips. Those at the Fermi level are averaged over about 0.1 eV, so beside a steep edge they take in its tail.", "The rest of the states lies in shells that aren't named, such as most elements' outer s, or in no orbital, as between the atoms. Most metals' empty p shells aren't projected on, so their neighbours' counts and shares take in part of that weight.", "The d shell of La is wide enough to take in part of the neighbours' states, so its weight in the filled states and at the Fermi level can be too high.", "The f shell of La is empty in the free atom, so its count is mixed in from other states, and its weight in the filled states and at the Fermi level depends much on the projection.", "These states are calculated without spin–orbit coupling, which would split Pt 5d."], "values": {"filled_shells": {"La 5d": {"electrons_per_atom": 2.0, "centre_eV": -2.82, "lower_mark_eV": -7.1, "upper_mark_eV": -0.3}, "La 4f": {"electrons_per_atom": 0.2, "centre_eV": -2.01, "lower_mark_eV": -4.9, "upper_mark_eV": -0.2}, "Rh 4d": {"electrons_per_atom": 8.4, "centre_eV": -2.52, "lower_mark_eV": -4.5, "upper_mark_eV": -1.4}, "Pt 5d": {"electrons_per_atom": 8.9, "centre_eV": -3.7, "lower_mark_eV": -5.2, "upper_mark_eV": -2.2}, "Ga 4s": {"electrons_per_atom": 1.2, "centre_eV": -6.82, "lower_mark_eV": -8.9, "upper_mark_eV": -1.7}, "Ga 4p": {"electrons_per_atom": 2.1, "centre_eV": -3.21, "lower_mark_eV": -6.4, "upper_mark_eV": -0.4}}, "states_at_the_fermi_level_per_eV_per_atom": 0.63, "mean_states_per_eV_per_atom_in_ranges_from_the_fermi_level": {"−1.5 to 0 eV": 0.45, "−0.3 to 0 eV": 0.56, "0 to 0.3 eV": 0.58, "0 to 1.5 eV": 0.51}, "shares_at_the_fermi_level_percent": {"Ga 4p": 36, "La 5d": 28, "Pt 5d": 13, "Rh 4d": 7, "Ga 4s": 4, "La 4f": 4, "the rest": 8}, "states_at_the_fermi_level_per_eV_per_atom_of_its_element": {"La 5d": 0.89, "La 4f": 0.12, "Rh 4d": 0.43, "Pt 5d": 0.26, "Ga 4s": 0.062, "Ga 4p": 0.57}}, "structure": {"cell": {"a": 4.31, "c": 10.372}, "sites": [["La", "2g", 0, 0.5, 0.2505], ["Rh", "1a", 0, 0, 0], ["Pt", "1b", 0.5, 0.5, 0], ["Pt", "2g", 0, 0.5, 0.6327], ["Ga", "1c", 0.5, 0.5, 0.5], ["Ga", "1d", 0, 0, 0.5], ["Ga", "2g", 0, 0.5, 0.875]], "relaxed_in": "r²SCAN", "starting_structure": "a calculated one from the Alexandria database"}, "ground_state": {"method": "r²SCAN", "program": "our DFT code", "energy_above_hull_meV_per_atom": 0, "magnetic_order": "none"}, "notes_on_the_results": {"notes": ["Within 1.5 eV of the Fermi level the density of states, per eV and atom and averaged over about 0.1 eV, is highest (0.66) at +0.80 eV. Within 1.5 eV of the Fermi level it is lowest (0.33) at −1.30 eV."]}, "run_times": {"this_property": ["Our DFT code, r²SCAN single point with density of states (10 atoms, 256 k-points, 1,575-point k-mesh for the density of states): 37 s on 16 vCPUs (AMD EPYC)."]}}